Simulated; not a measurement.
{"formula": "TaNb2B2", "space_group": "P4/mbm", "property": "optical response and colour of a metal", "method": {"name": "r²SCAN", "program": "dft", "known_error": "In our tests on 21 metals, its reflectance near 633 nm missed the measured one by 4 percentage points in the median, but by 19 to 28 in copper, TiN and AuAl₂, and in an earlier test by 38 in VN."}, "notes": ["The spectrum is that of independent particles, without local fields or spin–orbit coupling. The free electrons' damping isn't calculated, but taken as 0.1 eV. The transitions between bands are smeared by 0.1 eV, and their lifetimes, which would smooth peaks and dips, are left out.", "A reflectance is a flat surface's at normal incidence, and the colour is that of its mirror reflection in daylight. They and ε are means over polarisations. The film is free-standing and has that mean ε, and the sunlight is AM1.5G. The sphere is far smaller than the wavelength, and a value for a range is a mean over photon energy.", "The lowest plasmon is taken as the first energy at which ε₁ rises through zero with an ε₂ under 2, or under 5 if that zero is sharp. The strongest peak of energy loss can lie far higher. Over 8 eV ε₁ often grazes zero, so the plasmon can be many eV wide, and another zero could have counted. Its energy hasn't been tested against measurement."], "values": {"unscreened_plasma_energy_of_free_electrons_eV": 4.66, "least_unscreened_plasma_energy_over_polarisations_eV": 4.17, "polarisation_of_plasmon_and_onset": "along c", "lowest_plasmon_eV": 22.36, "interband_onset_eV": null, "reflectance_percent": {"450 nm": 52, "550 nm": 54, "633 nm": 53, "650 nm": 53}, "permittivity_at_633_nm": {"ε1": 5.2, "ε2": 24}, "interband_ε2": {"0.5 eV": 37, "0.75 eV": 33, "1 eV": 33, "1.25 eV": 31, "1.5 eV": 28, "2 eV": 24, "3 eV": 16, "5 eV": 12}, "colour_CIELAB": {"L*": 78, "a*": -1, "b*": 2, "C*": 2}, "sunlight_absorbed_by_an_opaque_piece_percent": 43, "daylight_through_a_10_nm_film_percent": 19, "width_of_hyperbolic_range_eV": 0.0, "absorption_of_a_small_sphere_in_water_um2_per_um3": {"400 to 700 nm": 12, "700 to 1350 nm": 4.6}, "mean_interband_ε2_from_800_to_2500_nm": 32}, "structure": {"cell": {"a": 6.193, "c": 3.304}, "sites": [["Ta", "2a", 0, 0, 0], ["Nb", "4h", 0.1776, 0.6776, 0.5], ["B", "4g", 0.3932, 0.8932, 0]], "relaxed_in": "r²SCAN", "starting_structure": "a calculated one from the Open Quantum Materials Database"}, "ground_state": {"method": "r²SCAN", "program": "dft", "energy_above_hull_meV_per_atom": 0, "magnetic_order": "none"}, "notes_on_the_results": {"notes": ["The free electrons' plasma energy is 4.66 eV (4.2 across c and 5.5 along c). The plasmon is given for light polarised along c, where the crystal conducts best. That polarisation's ε₁ first rises through zero at 1.52 eV, but with an ε₂ of 20 that is too damped to count as a plasmon. The lowest zero that is sharp, or has little loss, is the plasmon at 22.36 eV.", "For light polarised along c, the ε₂ of the transitions between bands is already over 1 at 0.3 eV, the lowest energy that is looked at, so no onset is given. A clear window, in which it stays under 1 just above the plasmon, is looked for only where the plasmon lies under 5 eV.", "At 633 nm, depending on the polarisation, it reflects 56% across c and 48% along c, a contrast of 9 points by the unrounded values.", "The absorption of a small sphere of it in water has no strong, clear peak between 0.5 and 5 eV, but rises to 41 μm² per μm³ by 5 eV. The sphere's plasmon needs ε₁ near −3.5 and a small ε₂.", "From 0.69 eV to 1.52 eV, ε₁ is negative for one polarisation and positive for another, and that is the widest of several such stretches. But to count as hyperbolic it has to be larger in size than ε₂ in both, and no such range is 0.05 eV wide. Within that stretch it comes nearest at 0.96 eV, where ε is 14 + 37i across c and −16 + 31i along c."]}, "run_times": {"this_property": ["r²SCAN single point with independent-particle optics (10 atoms, 450 k-points, 225-point k-mesh for the optics, 117 bands, k·p interpolation between the k-points): 70 s on 4 vCPUs (AMD EPYC)."]}}